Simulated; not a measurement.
{"formula": "Zn4B6O12S", "space_group": "I-43m", "property": "surface energy and band edges", "of": {"face": "(1 1 0)", "terminations": ["half a plane of Zn, with 2 O at 0.48 Å beneath it as cut", "half a plane of Zn, with 3 O at 0.32 Å beneath it as cut"]}, "method": {"name": "r²SCAN on a slab", "program": "dft"}, "notes": ["The cut leaves half of one plane on each side, and a face that ends in a whole plane can have very different values.", "The cut breaks 9.7 B–O (1.48 Å), 3.7 Zn–O (1.96 Å) and 1.2 Zn–S (2.26 Å) bonds per nm², for the two new faces together.", "The slab's two sides differ, so its energy and stress are their means, and any pair of numbers is in the order of the terminations.", "The slab is bare and stoichiometric. A learned potential (PET-OMat) chose its cut.", "The remaining notes are on the crystal's structure and ground state.", "The gap in r²SCAN is typically 20 to 30% too narrow, by our tests."], "caution": "Some of these results are doubtful; see the notes after them.", "structure": {"cell": {"a": 7.622}, "sites": [["Zn", "8c", 0.1711, 0.1711, 0.1711], ["B", "12d", 0.25, 0.5, 0], ["O", "24g", 0.1429, 0.1429, 0.425], ["S", "2a", 0, 0, 0]], "relaxed_in": "r²SCAN", "starting_structure": "a measured one from the Crystallography Open Database", "slab": {"atoms": 138, "thickness_A": 16.2, "surface_cell": {"a": 6.6, "b": 12.64, "gamma": 100.0}}}, "values": {"mean_surface_energy_J_per_m2": null, "ionisation_energy_eV": null, "electron_affinity_eV": null}, "ground_state": {"method": "r²SCAN", "program": "dft", "energy_above_hull_meV_per_atom": 0, "magnetic_order": "none"}, "notes_on_the_results": {"notes": ["As cut, the slab has an electric field inside, from a polar cut or from charge that passes between its sides, and it wasn't relaxed. Another termination of this face needn't have one. Such a field tilts a slab's levels, and makes its energy depend on its thickness. So its figures are unreliable, and none is given as a value."], "on_the_method": {"known_error": "None applies, since it gives no value."}}, "run_times": {"this_property": ["The learned potential PET-OMat, first guess at the structure, which DFT may not use (23 atoms): 10 s on 4 vCPUs (Intel Xeon).", "The learned potential PET-OMat, screening and relaxations of candidate slabs, 6 runs: from 12 s (at most 128 atoms) to 7.4 min (at most 128 atoms, 5 faces) on 16 vCPUs, summing to 18 min.", "r²SCAN single point, 19 runs: from 16 s (69 atoms, 16 k-points, cell with vacuum) to 6.4 min (207 atoms, 36 k-points, cell with vacuum) on 16 vCPUs, summing to 37 min.", "r²SCAN single point, 7 runs: from 26 s (23 atoms, 64 k-points) to 77 s (46 atoms, 40 k-points) on 4 vCPUs (Intel Xeon), summing to 4.8 min.", "r²SCAN relaxation in a fixed cell, 4 runs (9 k-points, cell with vacuum): from 16 s (46 atoms, 6 steps) to 45 s (69 atoms, 5 steps) on 16 vCPUs, summing to 1.8 min.", "r²SCAN single point with band energies, 2 runs (cell with vacuum): 37 s (69 atoms, 16 k-points, bands at 20 k-points) and 42 s (115 atoms, 9 k-points, bands at 16 k-points) on 16 vCPUs (AMD EPYC).", "r²SCAN single point with band energies, 2 runs (23 atoms, bands at 1 k-point): 9 s (3×3×3 k-mesh) and 12 s (32 k-points) on 4 vCPUs (Intel Xeon).", "HSE06 single point with band energies (23 atoms, 3×3×3 k-mesh, bands at 2 k-points): 12 s on 16 vCPUs (AMD EPYC).", "HSE06 single point, 2 runs (4 k-points, cell with vacuum): 23 s (46 atoms) and 26 s (69 atoms) on 16 vCPUs (AMD EPYC).", "Together these used 16 vCPU-hours.", "These runs were for 7 cuts of its faces together."]}}